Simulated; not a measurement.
{"material": "Pm-3m YMg(110) on Pm-3m YbHg(110)", "family": "joints between two conductors", "design": {"substrate": "YbHg", "film": "YMg", "fit": 1}, "method": "One abrupt interface between two stoichiometric slabs in vacuum, at 0 K, with the film strained to the substrate. Each crystal was relaxed beforehand in r²SCAN+rVV10 in VASP. The learned potential PET-MAD ranked its faces and endings, and with D3 chose the arrangement, and but for a ferromagnet set the film's thinning and inner displacements and each slab's far face, which DFT holds as they are. r²SCAN+rVV10 in our DFT code (PAW, 480 eV, dipole correction) relaxed up to 6 Å on each side of the interface, and the same atoms of each slab alone, for up to three pairs of endings. The values are those of the pair with the highest work of separation less what its two cuts cost in the potential.", "check_against_measurements": {"summary": "The works were compared with published values for 30 pairs. The 6 pairs of solid elements, whose values rest on estimated surface energies, were 0.27 J/m² off (root mean square), but the 24 of a metal on a carbide, nitride or boride, mostly measured as liquid drops and then raised by 28% (the median by which the solid metals' calculated surface energies exceed their liquids' measured surface tensions), were 1.3 J/m² too high on average, and their differences hardly beat predicting none (1.15 against 1.26 J/m²). The work functions of 41 faces, nearly all of elements, were 0.31 eV off, and 0.11 eV too low on average. Works between other compounds, and the distance, are unchecked. About a fifth of the library was added after this comparison: most of its magnets, ordered alloys and semimetals, every crystal of over 24 atoms, and those with Pr, Nd or a noble gas.", "properties": {"work of separation": {"bar": "missed, with an error in a change of 1.18 J/m², against a bar of 0.45 and 1.44 for predicting no change", "least_change_taken_as_resolved": "1.45 J/m²"}, "contact potential": {"bar": "missed, with an error in a change of 0.41 eV, against a bar of 0.30 and 0.82 for predicting no change", "least_change_taken_as_resolved": "0.45 eV"}}}, "warnings": ["Nothing tests whether the two crystals would react, or whether this interface could be grown. Other faces, endings or oxygen contents can give very different values."], "substrate": {"formula": "YbHg", "space_group": "Pm-3m", "lattice_lengths_A": [3.637, 3.637, 3.637], "face": "(110)", "cells_in_the_ending": 1, "outer_planes_before_relaxing": "YbHg, YbHg at 2.6 Å", "bare_work_function_eV": 3.45}, "film": {"formula": "YMg", "space_group": "Pm-3m", "lattice_lengths_A": [3.802, 3.802, 3.802], "face": "(110)", "cells_in_the_ending": 1, "outer_planes_before_relaxing": "YMg, YMg at 2.7 Å", "bare_work_function_eV": 3.9}, "fit": "1 cell of YMg(110) on 1 of YbHg(110), with [001] along [001], in 18.7 Å² and 20 atoms; the film is strained by −4.3% and −4.3% in the plane and +1.8% along its normal", "values": {"work_of_separation_J_per_m2": 2.25, "shortest_distance_across_A": 3.09, "contact_potential_eV": 0.46}, "standard_errors": {}, "definitions": {"work_of_separation_J_per_m2": "The energy to part the interface into two relaxed slabs, with the film still strained.", "shortest_distance_across_A": "The shortest distance between an atom of the substrate and one of the film.", "contact_potential_eV": "The film's work function less the substrate's, on the bare faces that join."}, "search": ["the learned potential PET-MAD, with D3's dispersion, relaxed 32 placings, and has a work of separation of 2.06 J/m² for this one", "YbHg ends, before relaxing and in one cell of its face, in YbHg, YbHg at 2.6 Å", "YMg ends, before relaxing and in one cell of its face, in YMg, YMg at 2.7 Å", "the potential has no spin, and was given Ca in place of Yb"], "other_endings": [], "bonding": "shortest distance across 3.09 Å (Y–Hg, the film's atom first); contacts within 1.17 times their covalent radii and 0.7 Å of both atoms' shortest: Y–Hg 10.7 per nm² at 3.09 Å, Mg–Yb 10.7 per nm² at 3.37 Å, Y–Yb 10.7 per nm² at 3.77 Å", "structure": {"cell_A": [[3.637, 0.0, 0.0], [0.0, 5.144, 0.0], [0.0, 0.0, 38.4]], "symbols": "Yb Hg Yb Hg Yb Hg Yb Hg Yb Hg Y Mg Y Mg Y Mg Y Mg Y Mg", "substrate_atoms": 10, "positions_from_the_learned_potential_A": [[0.0, 0.0, 6.97], [1.82, 2.58, 7.17], [3.64, 2.57, 9.79], [1.82, 0.0, 9.65], [0.0, 0.0, 12.43], [1.82, 2.57, 12.43], [0.0, 2.58, 15.15], [1.82, 0.0, 15.05], [3.64, 0.02, 17.7], [1.82, 2.6, 17.97], [0.0, 2.61, 31.28], [1.82, 0.03, 31.43], [3.63, 0.04, 28.71], [1.82, 2.61, 28.62], [0.0, 2.62, 25.95], [1.82, 0.04, 25.95], [0.0, 0.04, 23.24], [1.82, 2.61, 23.21], [0.0, 2.6, 20.48], [1.82, 0.02, 20.56]], "relaxed_positions_A": [[0.0, 0.0, 6.97], [1.82, 2.58, 7.17], [3.64, 2.57, 9.79], [1.82, 0.0, 9.65], [0.0, 0.0, 12.43], [1.82, 2.57, 12.43], [0.0, 2.58, 15.09], [1.82, 0.01, 15.02], [3.64, 0.01, 17.61], [1.82, 2.59, 17.86], [0.0, 2.59, 31.22], [1.82, 0.02, 31.37], [3.63, 0.03, 28.64], [1.82, 2.6, 28.55], [0.0, 2.6, 25.88], [1.82, 0.03, 25.88], [0.0, 0.03, 23.13], [1.82, 2.6, 23.11], [0.0, 2.59, 20.37], [1.82, 0.02, 20.45]], "largest_force_eV_per_A": 0.022}, "run_times": ["structure search with the learned potential PET-MAD and D3 (20 atoms): 79 s on 16 vCPUs (AMD EPYC).", "r²SCAN+rVV10 relaxation of a slab in our DFT code, 2 runs (10 to 20 atoms): 54 to 140 s each on 16 vCPUs (AMD EPYC).", "r²SCAN+rVV10 single point of a slab in our DFT code, 2 runs (10 to 20 atoms): 24 to 67 s each on 16 vCPUs (AMD EPYC).", "r²SCAN+rVV10 relaxation of a slab in our DFT code (10 atoms): 14 s on 16 vCPUs (AMD EPYC).", "r²SCAN+rVV10 single point of a slab in our DFT code (10 atoms): 7 s on 16 vCPUs (Intel Xeon)."]}